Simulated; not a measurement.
{"material": "amorphous SiO₂/largely crystalline HfO₂ with an oxide layer of 75% Ga and 25% Sc", "family": "dipole layers between amorphous silica and largely crystalline hafnia", "design": {"dopant": "Sc", "codopant": "Ga", "share": 75}, "added_cations_1e14_per_cm2": {"Ga": 5.44, "Sc": 1.81}, "method": "Learned potentials made this structure. NEP89 quenched the two films, and PET-MAD relaxed them, and then, with every mass set to 25 u, melted the middle of the stack at 5000 K, held it at 3200 K for 4.5 ps, cooled it to 1400 K in 9 ps and then to 100 K, and relaxed it. r²SCAN at 500 eV (PAW, Γ point, dipole correction) then relaxed it for up to 12 steps, towards 0.12 eV/Å. Atoms tagged 0 stayed where the potentials put them, and those tagged 2 moved as one body. The undoped stacks' and crystalline oxides' values were calculated beforehand in the DFT code, with the same PAW files. A threshold shift is the vacuum step of a blank, which is the same stack with a layer of HfO₂, less this stack's.", "check_against_measurements": "This method missed its check: for six elements, differences between mean shifts were 0.32 V off, where 0.25 was allowed and predicting no change gives 0.44. That supports a large change's direction, and not its size. The other quantities are unchecked. No measured shift was compared for Ga. Measured with Sc alone, in other stacks: −0.05 V for a whole film of its oxide, with fixed charge taken out (Adachi et al., ECS Transactions 11(4), 157, 2007).", "limits": "There is no silicon channel, gate metal or fixed charge, and the layer was put at the interface by hand. The potentials have no explicit long-range electrostatics. PET-MAD's energies favour large dipoles more than r²SCAN's do, so it probably exaggerates differences between layers. The slab's free faces can set its gap. The melt's height is fixed by an assumed volume for each oxide, which the added thickness mostly repeats.", "note": "This is one small glass. Its step scatters from glass to glass by 0.6 to 1.2 V, depending on the layer, so only the mean of many is a prediction. A state's shares are as the DFT code divides it among the atoms, and another division would give other shares.", "zero_of_the_shifts": "The blank only adds HfO₂ to HfO₂, which should shift nothing, yet its vacuum step lies 0.26 ± 0.05 V from that of the stack with no layer, for an unknown cause. So the zero of these shifts is unsure by about that much, and those from the blank were mostly more negative than the measured ones.", "threshold_shift_of_all_cells_V": {"mean": 0.043, "standard_error": 0.068, "cells": 127, "mean_from_the_stack_with_no_layer": 0.308}, "r2SCAN": {"vacuum_step_hafnia_less_silica_eV": -1.435, "slab_gap_eV": 4.057, "highest_filled_state_shares": {"Si": 0.0, "O": 0.95, "Hf": 0.05, "Ga": 0.0, "Sc": 0.0}, "lowest_empty_state_shares": {"Si": 0.01, "O": 0.41, "Hf": 0.21, "Ga": 0.26, "Sc": 0.1}, "threshold_shift_V": -0.54, "largest_force_left_eV_per_angstrom": 0.072, "dopants": {"Ga": {"effective_coordination_number": 4.02, "oxygen_bond_angstrom": 1.847, "share_of_its_oxygens_on_Si": 0.57, "share_of_its_oxygens_on_Hf": 0.43}, "Sc": {"effective_coordination_number": 5.19, "oxygen_bond_angstrom": 2.076, "share_of_its_oxygens_on_Si": 0.27, "share_of_its_oxygens_on_Hf": 0.73}}, "Si_O_Si_bridges": 40, "oxygens_on_one_Si": 16, "O_O_bonds": 0}, "structure_from_the_learned_potentials": {"cell_angstrom": [10.5, 10.5, 29.0], "elements": "Si Si O O O Si O Si Si O O Si O O Si O O O O O O Si O O Si Si Si Si O O O Si O O O O Si O Si O O O O O Si O O O Si O O Si O Si O O Si O O O Si O Si O O O O O Si O Si O O O O Hf O Hf O Hf O O Hf O Hf Hf O O Hf O O O Hf O Hf O Hf O O O Hf O Hf O Hf Hf O Hf O O O O O O O O O O O O Hf O O O O Hf Hf O O Hf O O O Hf Hf Hf O Hf O O Hf O O O O O Ga Sc Ga O O Ga Ga Ga O O O O O Ga O O O Sc", "tags": "01101100010001111011011010111101100111011111110010010011101000001100010021211111222212222112121221111122111221211121212122121212122221222111221111111111111111111111", "positions_angstrom": [[5.265, 9.789, 6.397], [7.546, 5.772, 9.433], [1.047, 6.001, 13.9], [4.364, 3.748, 6.802], [8.687, 5.344, 10.489], [1.387, 4.757, 12.923], [2.082, 4.79, 7.453], [4.171, 7.804, 8.41], [0.012, 1.104, 7.124], [3.769, 9.976, 12.126], [4.382, 6.175, 8.13], [0.307, 8.926, 6.132], [2.952, 1.602, 7.607], [0.024, 8.561, 12.413], [9.186, 8.639, 11.53], [8.54, 4.173, 12.704], [4.663, 4.033, 10.7], [5.263, 8.869, 7.775], [0.82, 3.444, 13.704], [8.604, 10.145, 11.795], [6.665, 4.502, 8.923], [3.904, 8.375, 11.523], [1.798, 2.929, 9.351], [0.81, 10.486, 6.236], [8.062, 0.215, 13.219], [8.231, 9.89, 6.369], [4.234, 8.254, 16.38], [6.598, 7.101, 11.915], [2.982, 4.575, 12.69], [1.255, 0.482, 12.28], [0.596, 0.721, 8.622], [8.215, 2.878, 11.825], [9.542, 2.843, 10.874], [3.448, 6.298, 5.761], [4.139, 8.991, 5.471], [6.59, 10.263, 13.625], [2.685, 0.692, 11.656], [6.944, 2.744, 10.838], [2.056, 1.378, 8.94], [2.762, 7.551, 12.21], [9.347, 8.301, 9.959], [4.53, 9.468, 17.556], [6.541, 6.707, 10.325], [5.279, 3.173, 13.11], [9.99, 4.377, 10.497], [3.284, 2.119, 11.952], [1.498, 8.148, 5.341], [10.365, 4.466, 8.929], [0.745, 2.787, 15.153], [6.758, 9.815, 5.711], [2.825, 8.132, 7.552], [5.884, 3.414, 9.83], [8.307, 6.558, 8.222], [2.994, 7.885, 5.944], [3.934, 8.18, 9.944], [2.744, 0.464, 10.054], [4.076, 3.52, 12.133], [8.932, 0.849, 6.761], [8.068, 7.688, 12.218], [9.318, 9.075, 5.443], [3.603, 5.219, 7.022], [0.397, 2.699, 7.014], [4.455, 2.186, 7.409], [5.073, 0.924, 6.572], [2.787, 7.663, 16.767], [0.654, 4.912, 11.479], [5.297, 2.321, 8.808], [10.45, 8.149, 7.551], [1.056, 3.74, 8.122], [5.41, 8.214, 12.097], [9.045, 8.014, 8.38], [8.076, 9.159, 7.802], [2.1, 5.67, 23.599], [1.362, 9.002, 14.656], [9.096, 5.67, 23.595], [1.226, 8.865, 16.715], [9.111, 7.108, 19.825], [3.918, 5.95, 19.625], [7.204, 1.253, 15.791], [7.267, 0.462, 19.535], [9.089, 2.86, 23.655], [2.094, 0.419, 23.605], [0.347, 1.711, 23.233], [0.35, 0.458, 21.649], [8.923, 1.314, 16.586], [9.102, 9.549, 22.135], [9.1, 0.421, 23.607], [0.346, 3.184, 21.847], [3.848, 6.96, 23.231], [9.234, 0.043, 14.368], [8.099, 6.553, 17.698], [5.597, 8.11, 23.658], [7.545, 5.536, 19.522], [5.593, 0.419, 23.591], [1.711, 3.6, 18.279], [7.355, 0.452, 21.649], [2.098, 4.297, 22.128], [3.24, 2.12, 18.508], [1.947, 4.621, 20.0], [3.667, 4.688, 18.079], [5.834, 2.277, 14.809], [5.517, 9.661, 19.968], [9.093, 4.295, 22.129], [7.334, 5.706, 21.649], [0.58, 6.399, 19.695], [3.823, 0.251, 19.184], [4.749, 2.587, 16.455], [5.59, 4.299, 22.132], [2.1, 2.862, 23.656], [9.06, 4.472, 20.046], [2.098, 8.112, 23.657], [0.55, 8.42, 18.716], [2.182, 10.051, 20.048], [6.773, 4.398, 17.889], [7.352, 8.43, 21.846], [5.563, 1.548, 19.281], [5.593, 5.668, 23.61], [9.122, 9.924, 19.944], [3.836, 0.45, 21.644], [6.513, 4.156, 15.163], [5.598, 9.541, 22.128], [5.59, 2.86, 23.656], [7.324, 9.438, 18.103], [3.849, 8.426, 21.838], [10.035, 7.75, 16.475], [3.842, 1.71, 23.225], [5.141, 3.274, 18.327], [3.845, 3.174, 21.83], [0.557, 2.085, 18.777], [7.347, 6.959, 23.233], [0.35, 8.43, 21.836], [0.352, 5.707, 21.644], [7.34, 3.18, 21.836], [0.445, 0.197, 19.296], [0.35, 6.963, 23.227], [2.099, 9.548, 22.13], [3.852, 5.703, 21.647], [9.052, 8.368, 18.241], [4.202, 0.926, 14.634], [9.816, 2.962, 15.882], [7.343, 1.713, 23.227], [9.103, 8.11, 23.659], [8.243, 1.682, 18.389], [0.402, 5.318, 17.842], [6.284, 6.01, 13.027], [5.712, 6.91, 19.444], [5.833, 8.426, 18.482], [6.723, 5.706, 16.409], [0.489, 10.396, 13.787], [7.93, 1.813, 13.012], [5.537, 4.434, 20.057], [7.522, 4.99, 13.854], [1.345, 7.671, 13.319], [9.698, 5.949, 16.542], [1.92, 3.244, 16.212], [4.306, 8.613, 14.842], [10.003, 10.233, 17.367], [2.411, 7.154, 19.752], [2.215, 0.001, 17.495], [4.844, 9.925, 13.767], [8.457, 5.821, 15.239], [5.477, 7.29, 16.799], [1.155, 1.2, 15.066], [3.026, 1.431, 16.203]]}, "structure_after_r2SCAN": {"cell_angstrom": [10.5, 10.5, 29.0], "elements": "Si Si O O O Si O Si Si O O Si O O Si O O O O O O Si O O Si Si Si Si O O O Si O O O O Si O Si O O O O O Si O O O Si O O Si O Si O O Si O O O Si O Si O O O O O Si O Si O O O O Hf O Hf O Hf O O Hf O Hf Hf O O Hf O O O Hf O Hf O Hf O O O Hf O Hf O Hf Hf O Hf O O O O O O O O O O O O Hf O O O O Hf Hf O O Hf O O O Hf Hf Hf O Hf O O Hf O O O O O Ga Sc Ga O O Ga Ga Ga O O O O O Ga O O O Sc", "tags": "01101100010001111011011010111101100111011111110010010011101000001100010021211111222212222112121221111122111221211121212122121212122221222111221111111111111111111111", "positions_angstrom": [[5.265, 9.789, 6.397], [7.565, 5.757, 9.435], [1.049, 5.884, 13.908], [4.364, 3.748, 6.802], [8.691, 5.303, 10.504], [1.402, 4.631, 12.953], [2.082, 4.79, 7.453], [4.171, 7.804, 8.41], [0.012, 1.104, 7.124], [3.789, 9.917, 12.125], [4.382, 6.175, 8.13], [0.307, 8.926, 6.132], [2.952, 1.602, 7.607], [0.014, 8.474, 12.437], [9.181, 8.574, 11.542], [8.563, 4.07, 12.738], [4.683, 3.998, 10.731], [5.263, 8.869, 7.775], [0.892, 3.314, 13.77], [8.619, 10.08, 11.81], [6.665, 4.502, 8.923], [3.904, 8.318, 11.531], [1.8, 2.927, 9.35], [0.81, 10.486, 6.236], [8.066, 0.135, 13.235], [8.231, 9.89, 6.369], [4.256, 8.102, 16.433], [6.602, 7.024, 11.919], [3.003, 4.502, 12.718], [1.284, 0.38, 12.316], [0.596, 0.721, 8.622], [8.216, 2.805, 11.824], [9.532, 2.784, 10.853], [3.448, 6.298, 5.761], [4.139, 8.991, 5.471], [6.613, 10.143, 13.66], [2.694, 0.624, 11.657], [6.954, 2.709, 10.823], [2.056, 1.378, 8.94], [2.741, 7.499, 12.186], [9.344, 8.27, 9.965], [4.545, 9.293, 17.632], [6.559, 6.702, 10.315], [5.275, 3.023, 13.113], [9.989, 4.321, 10.5], [3.255, 2.069, 11.936], [1.498, 8.148, 5.341], [10.365, 4.466, 8.929], [0.811, 2.629, 15.21], [6.758, 9.815, 5.711], [2.825, 8.132, 7.552], [5.896, 3.404, 9.833], [8.307, 6.558, 8.222], [2.994, 7.885, 5.944], [3.951, 8.168, 9.948], [2.73, 0.44, 10.048], [4.086, 3.442, 12.146], [8.932, 0.849, 6.761], [8.057, 7.636, 12.236], [9.318, 9.075, 5.443], [3.603, 5.219, 7.022], [0.397, 2.699, 7.014], [4.455, 2.186, 7.409], [5.073, 0.924, 6.572], [2.812, 7.486, 16.784], [0.659, 4.787, 11.512], [5.297, 2.321, 8.808], [10.45, 8.149, 7.551], [1.056, 3.74, 8.122], [5.39, 8.111, 12.145], [9.045, 8.014, 8.38], [8.076, 9.159, 7.802], [2.158, 5.444, 23.663], [1.357, 8.846, 14.676], [9.154, 5.444, 23.66], [1.234, 8.663, 16.729], [9.158, 6.885, 19.877], [3.969, 5.728, 19.691], [7.274, 1.196, 15.774], [7.334, 0.241, 19.583], [9.147, 2.635, 23.719], [2.153, 0.194, 23.669], [0.405, 1.486, 23.297], [0.409, 0.232, 21.713], [8.985, 1.13, 16.579], [9.16, 9.323, 22.2], [9.159, 0.195, 23.671], [0.404, 2.958, 21.911], [3.906, 6.734, 23.295], [9.25, -0.04, 14.376], [8.133, 6.332, 17.759], [5.656, 7.884, 23.722], [7.594, 5.306, 19.581], [5.651, 0.194, 23.656], [1.75, 3.4, 18.34], [7.414, 0.227, 21.713], [2.157, 4.072, 22.192], [3.294, 1.899, 18.567], [1.997, 4.396, 20.069], [3.715, 4.466, 18.152], [5.83, 2.156, 14.831], [5.568, 9.438, 20.034], [9.151, 4.069, 22.193], [7.392, 5.48, 21.713], [0.625, 6.196, 19.758], [3.876, 0.054, 19.292], [4.791, 2.384, 16.521], [5.649, 4.074, 22.196], [2.158, 2.636, 23.72], [9.09, 4.232, 20.106], [2.156, 7.886, 23.721], [0.591, 8.203, 18.752], [2.228, 9.833, 20.115], [6.807, 4.182, 17.933], [7.41, 8.204, 21.91], [5.626, 1.332, 19.356], [5.651, 5.442, 23.674], [9.18, 9.706, 19.989], [3.894, 0.225, 21.708], [6.429, 4.064, 15.159], [5.657, 9.315, 22.192], [5.648, 2.634, 23.72], [7.356, 9.208, 18.161], [3.907, 8.2, 21.902], [10.066, 7.513, 16.521], [3.901, 1.485, 23.289], [5.188, 3.05, 18.391], [3.903, 2.948, 21.894], [0.616, 1.866, 18.828], [7.405, 6.733, 23.297], [0.409, 8.204, 21.9], [0.41, 5.481, 21.708], [7.398, 2.954, 21.901], [0.508, -0.031, 19.314], [0.409, 6.738, 23.291], [2.158, 9.322, 22.194], [3.91, 5.477, 21.711], [9.088, 8.15, 18.284], [4.21, 0.795, 14.661], [9.886, 2.815, 15.953], [7.402, 1.488, 23.291], [9.161, 7.884, 23.723], [8.286, 1.428, 18.393], [0.438, 5.109, 17.909], [6.312, 5.875, 12.972], [5.755, 6.696, 19.5], [5.854, 8.218, 18.538], [6.722, 5.515, 16.482], [0.51, 10.26, 13.806], [7.905, 1.721, 12.99], [5.592, 4.215, 20.12], [7.51, 4.874, 13.877], [1.334, 7.546, 13.31], [9.706, 5.716, 16.611], [1.99, 3.053, 16.276], [4.343, 8.518, 14.911], [10.019, 10.006, 17.379], [2.465, 6.929, 19.818], [2.194, -0.202, 17.553], [4.861, 9.804, 13.787], [8.458, 5.593, 15.312], [5.494, 7.129, 16.857], [1.17, 1.032, 15.118], [3.071, 1.227, 16.291]]}, "run_times": ["melt and quench of 2 cells with the learned potential PET-MAD, 64 runs (164 atoms): 2,055 to 5,384 s each on 4 vCPUs (AMD EPYC, Intel Xeon).", "r²SCAN relaxation, 128 runs (164 atoms): 103 to 858 s each on 16 vCPUs (AMD EPYC, Intel Xeon).", "HSE06 single point, 4 runs (164 atoms): 388 to 704 s each on 16 vCPUs (AMD EPYC, Intel Xeon)."]}